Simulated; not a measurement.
{"formula": "Sc2RuAu", "space_group": "P4/mmm", "property": "plasma frequency and Fermi velocity", "method": {"name": "r²SCAN", "program": "The DFT code and BoltzTraP2 26.3.1", "known_error": "In our tests on 28 metals, its plasma frequencies missed the measured ones by 13% in the median and were mostly too high, most of all in the magnets Fe and FeSn, at 1.7 and 2.6 times the measured."}, "notes": ["BoltzTraP2 interpolated the bands from 272 irreducible k-points. The sums over the Fermi surface are at 300 K, without spin–orbit coupling. The plasma frequency is Drude's, unscreened. All electrons are taken to have one mean free path λ, which isn't calculated. Correlations that make electrons heavier are left out."], "caution": "The crystal's structure or ground state is in some doubt; see the notes after the results.", "values": {"plasma_frequency_eV": 5.51, "rms_fermi_velocity_1e5_m_per_s": 6.33, "resistivity_times_mean_free_path_1e-16_ohm_m2": 10.9, "lowest_plasma_frequency_eV": 5.13, "highest_plasma_frequency_eV": 5.69, "resistivity_times_mean_free_path_along_best_axis_1e-16_ohm_m2": 9.96, "resistivity_times_mean_free_path_along_worst_axis_1e-16_ohm_m2": 13.4}, "structure": {"cell": {"a": 4.59, "c": 3.357}, "sites": [["Sc", "2e", 0, 0.5, 0.5], ["Ru", "1a", 0, 0, 0], ["Au", "1c", 0.5, 0.5, 0]], "relaxed_in": "r²SCAN", "starting_structure": "a calculated one from the Alexandria database"}, "ground_state": {"method": "r²SCAN", "program": "dft", "energy_above_hull_meV_per_atom": 71, "magnetic_order": "none"}, "notes_on_the_results": {"notes": ["The plasma frequency is 5.69 eV in the ab plane and 5.13 along c, with a root mean square of 5.51. On their own k-mesh, these sums have 0.51 states per eV and atom at the Fermi level.", "The resistivity times λ is 9.96 × 10⁻¹⁶ Ω m² in the ab plane and 13.4 along c, with a harmonic mean of 10.9.", "The remaining notes are on the crystal's structure and ground state.", "The crystal lies 71 meV per atom above another structure of this formula, one from Alexandria in space group P4/mmm too but with its atoms arranged differently."]}, "run_times": {"this_property": ["r²SCAN single point with band energies, 3 runs (4 atoms, 576 k-points): from 11 s (bands at 110 k-points) to 26 s (bands at 320 k-points) on 4 vCPUs (Intel Xeon), summing to 49 s.", "BoltzTraP2, band interpolation and Boltzmann transport, 2 runs (4 atoms, 6 bands): 10 s (272 irreducible k-points) and 11 s (110 irreducible k-points) on 4 vCPUs (Intel Xeon).", "Together these used 4.7 vCPU-minutes."]}}